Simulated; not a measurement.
{"formula": "InSe", "space_group": "C2/m", "property": "electronic permittivity and Born charges", "method": {"name": "HSE06 perturbation theory, with the ions held, on the structure from r²SCAN+rVV10", "program": "dft", "known_error": "In our tests of HSE06 on 19 crystals without moments, the electronic permittivity was typically 2% from the measured one, and at worst 35% too low."}, "notes": ["The indices and the reflectance, at normal incidence, hold well below the gap and above the vibrations, and the polarisability is by Clausius and Mossotti's relation. A single permittivity is a mean over directions, and the single index and the reflectance follow from the mean electronic permittivity. The principal indices are listed lowest first, and the birefringence is their spread.", "Tensors have x along a and y in the plane of a and b, and a Born tensor is that of the atom at its site's listed position, with a row for each direction of the field.", "The structure's stability wasn't tested in HSE06.", "The remaining notes are on the crystal's structure and ground state.", "The gap in r²SCAN+rVV10 is typically 20 to 30% too narrow, by our tests."], "caution": "Some of these results are doubtful; see the notes after them.", "structure": {"cell": {"a": 11.752, "b": 4.106, "c": 4.711, "beta": 110.35}, "sites": [["In", "4i", 0.1131, 0, 0.4644], ["Se", "4i", 0.3424, 0, 0.8506]], "relaxed_in": "r²SCAN+rVV10", "starting_structure": "a calculated one from the Materials Project"}, "values": {"electronic_permittivity": 9.49, "refractive_index": 3.08, "principal_refractive_indices": [2.784, 2.985, 3.436], "birefringence": 0.653, "reflectance_below_the_gap": 0.26, "electronic_polarisability_Å3_per_formula_unit": 9.4, "electronic_permittivity_tensor": [[11.8, 0, -0.11], [0, 8.91, 0], [-0.11, 0, 7.75]], "born_charges_e": [{"site": "In", "mean": 2.64, "tensor": [[2.87, 0, -0.01], [0, 2.95, 0], [0.06, 0, 2.1]]}, {"site": "Se", "mean": -2.64, "tensor": [[-2.87, 0, 0.01], [0, -2.95, 0], [-0.06, 0, -2.1]]}]}, "measured": ["Measured on InSe (phase not stated): electronic permittivity 4.9 (along c).", "Measured on InSe (layered, R3m): electronic permittivity 7.34 (in the basal plane, reflectivity).", "Measured on InSe (phase not stated): electronic permittivity 6.2 (in the basal plane)."], "ground_state": {"method": "r²SCAN+rVV10", "program": "dft", "energy_above_hull_meV_per_atom": 14, "magnetic_order": "none"}, "notes_on_the_results": {"notes": ["Light that passes straight through the layers has indices of 2.985 and 3.436, which differ by 0.451.", "Where the gap without exact exchange is narrow or closed, as it is here, HSE06's electronic permittivity can be far off.", "The remaining notes are on the crystal's structure and ground state.", "The crystal lies 14 meV per atom above another structure of this formula, one from the Materials Project in space group R3m."]}, "run_times": {"this_property": ["HSE06 single point (4 atoms, 48 k-points): 15 s on 16 vCPUs (AMD EPYC).", "HSE06 DFPT permittivity and Born charges with their ground state (4 atoms, 48 k-points, 1,120-point k-mesh for the field's response in a reduced basis, 18-point k-mesh for the exact exchange in that response): 7.9 min on 32 vCPUs (AMD EPYC).", "Together these used 4.3 vCPU-hours."]}}